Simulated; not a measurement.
{"formula": "Sr2IrPtZn6", "space_group": "Fm-3m", "property": "Mössbauer parameters", "of": {"nucleus": "193Ir"}, "method": {"name": "r²SCAN", "program": "dft", "known_error": "In our tests its isomer shifts missed 7 measured ones by 0.12 mm/s on average, of a range of 2.5, but none was in an alloy."}, "notes": ["The parameters are for atoms at rest. They are calculated with harder PAW data than usual. Velocities are for the γ ray of 73 keV.", "The isomer shift is against Ir metal, from the density at the nucleus by a straight line that is fitted to the measured shifts of 7 sites. So few sites make the known error itself unsure, and five of them are complex ions, which we calculated in salts of our own choice.", "The values leave out spin–orbit coupling."], "values": {"sites": {"Ir": {"isomer_shift_mm_per_s": 0.77, "quadrupole_splitting_mm_per_s": 0}}}, "structure": {"cell": {"a": 9.629}, "sites": [["Sr", "8c", 0.25, 0.25, 0.25], ["Ir", "4a", 0, 0, 0], ["Pt", "4b", 0.5, 0.5, 0.5], ["Zn", "24e", 0.2489, 0, 0]], "relaxed_in": "r²SCAN", "starting_structure": "a calculated one from the Alexandria database"}, "ground_state": {"method": "r²SCAN", "program": "dft", "energy_above_hull_meV_per_atom": 51, "magnetic_order": "none"}, "notes_on_the_results": {"notes": ["By Löwdin's projections, Ir's d orbitals hold 8.57 electrons. These counts move charge from anions to cations, so they compare only between sites with like neighbours, and to about 0.03 electron."]}, "run_times": {"this_property": ["r²SCAN single point with electric field gradients (10 atoms, 12×12×12 k-mesh, 800 eV cutoff): 21 s on 16 vCPUs (AMD EPYC).", "r²SCAN single point with electric field gradients (10 atoms, 1,024 k-points, 800 eV cutoff): 47 s on 4 vCPUs (AMD EPYC).", "r²SCAN single point (10 atoms, 432 k-points): 10 s on 4 vCPUs (AMD EPYC).", "Together these used 9.4 vCPU-minutes."]}}